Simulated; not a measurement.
{"formula": "La3Cu7Si4", "space_group": "C2/m", "property": "orbital make-up of the electronic states", "method": {"name": "r²SCAN, with Löwdin's projections of the states", "program": "our DFT code", "known_error": "In our tests on 61 crystals, our DFT code and VASP agreed within 0.05 eV on a centre and 1 point on a share nine times in ten, but another choice of orbitals often changes a share by 10 to 60% of itself, and typically moves a centre by 0.1 eV, or by 0.3 for an early metal's d and 0.7 for a metal's p."}, "notes": ["Our DFT code projects the states on free atoms' orbitals, made orthogonal by Löwdin's method, and our own script averages over energy, so counts and shares are approximate.", "A shell's centre is the mean energy of the middle 80% of its filled states, over all its element's atoms, and its marks are the means around their 10% and 90% points. Its count includes its share of the bonds, so a formally empty shell has one too.", "Energies are from the Fermi level, and states are counted down to −12 eV, or −17 for La 5d and Si 3p. A shell may have gaps between its marks, so its centre is a mean and needn't be a level. Weight in a distant band can pull a mark far out, and the centre too.", "Densities of states are of both spins, and are converged to about 5%, except beside narrow peaks and in dips. Those at the Fermi level are averaged over about 0.1 eV, so beside a steep edge they take in its tail.", "The rest of the states lies in shells that aren't named, such as most elements' outer s, or in no orbital, as between the atoms. Most metals' empty p shells aren't projected on, so their neighbours' counts and shares take in part of that weight.", "The d shell of La is wide enough to take in part of the neighbours' states, so its weight in the filled states and at the Fermi level can be too high.", "The f shell of La is empty in the free atom, so its count is mixed in from other states, and its weight in the filled states and at the Fermi level depends much on the projection."], "structure": {"cell": {"a": 15.341, "b": 4.199, "c": 9.279, "beta": 125.64}, "sites": [["La", "2a", 0, 0, 0], ["La", "4i", 0.3061, 0, 0.3088], ["Cu", "2c", 0, 0, 0.5], ["Cu", "4i", 0.146, 0, 0.8827], ["Cu", "4i", 0.3327, 0, 0.684], ["Cu", "4i", 0.495, 0, 0.2796], ["Si", "4i", 0.1147, 0, 0.4], ["Si", "4i", 0.3375, 0, 0.9717]], "relaxed_in": "r²SCAN", "starting_structure": "a calculated one from the Alexandria database"}, "values": {"filled_shells": {"La 5d": {"electrons_per_atom": 2.5, "centre_eV": -2.77, "lower_mark_eV": -7.3, "upper_mark_eV": -0.4}, "La 4f": {"electrons_per_atom": 0.2, "centre_eV": -2.03, "lower_mark_eV": -4.8, "upper_mark_eV": -0.3}, "Cu 3d": {"electrons_per_atom": 9.7, "centre_eV": -3.23, "lower_mark_eV": -4.1, "upper_mark_eV": -2.3}, "Si 3p": {"electrons_per_atom": 3.3, "centre_eV": -2.79, "lower_mark_eV": -5.9, "upper_mark_eV": -0.5}}, "states_at_the_fermi_level_per_eV_per_atom": 0.36, "mean_states_per_eV_per_atom_in_ranges_from_the_fermi_level": {"−1.5 to 0 eV": 0.54, "−0.3 to 0 eV": 0.4, "0 to 0.3 eV": 0.39, "0 to 1.5 eV": 0.36}, "shares_at_the_fermi_level_percent": {"La 5d": 38, "Si 3p": 27, "Cu 3d": 13, "La 4f": 4, "the rest": 18}, "states_at_the_fermi_level_per_eV_per_atom_of_its_element": {"La 5d": 0.63, "La 4f": 0.067, "Cu 3d": 0.095, "Si 3p": 0.34}}, "ground_state": {"method": "r²SCAN", "program": "our DFT code", "energy_above_hull_meV_per_atom": 126, "magnetic_order": "none"}, "notes_on_the_results": {"notes": ["Within 1.5 eV of the Fermi level the density of states, per eV and atom and averaged over about 0.1 eV, is highest (0.64) at −1.45 eV. Within 1.5 eV of the Fermi level it is lowest (0.17) at +0.75 eV."]}, "run_times": {"this_property": ["Our DFT code, r²SCAN single point with density of states (14 atoms, 9×9×9 k-mesh, 17×17×17 k-mesh for the density of states): 5.2 min on 16 vCPUs (Intel Xeon)."]}}